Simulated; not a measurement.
{"formula": "KSrSnCl5", "space_group": "C2/c", "property": "Bader charges", "method": {"name": "r²SCAN+rVV10, with Bader's analysis of the density", "program": "our DFT code", "known_error": "In our tests on over 100 crystals, our DFT code's and VASP's mean charges of an element differed by 0.01 e in the median, and by about 0.3 e at most, in perchlorates, where our DFT code's match a calculation with all the electrons."}, "notes": ["Sites are numbered by element in the order of the structure's list, and are given only where an element's atoms differ by 0.05 e or more.", "A Bader charge is not an oxidation state: in a salt it's usually smaller, and in an alloy it also counts how the atoms share the space.", "Our own script averages the atoms' charges, and gives any maximum of the density on a bond between two like atoms of a non-metal or metalloid to those atoms.", "The values leave out spin–orbit coupling.", "The remaining notes are on the crystal's structure and ground state.", "The gap of a halide in r²SCAN+rVV10 is typically 25 to 35% too narrow, by our tests."], "structure": {"cell": {"a": 10.248, "b": 11.233, "c": 9.845, "beta": 113.12}, "sites": [["K", "4e", 0, 0.0818, 0.25], ["Sr", "4c", 0.25, 0.25, 0], ["Sn", "4e", 0, 0.4981, 0.25], ["Cl", "4e", 0, 0.8075, 0.25], ["Cl", "8f", 0.0187, 0.3322, 0.0793], ["Cl", "8f", 0.2065, 0.0116, 0.0866]], "relaxed_in": "r²SCAN+rVV10", "starting_structure": "a calculated one from the Alexandria database"}, "values": {"mean_charges_e": {"K": 0.88, "Sr": 1.63, "Sn": 1.29, "Cl": -0.76}, "charges_of_unlike_sites_e": {"Cl1": -0.81, "Cl2": -0.72, "Cl3": -0.77}, "mean_basin_volumes_Å3": {"K": 22.1, "Sr": 19.0, "Sn": 24.5, "Cl": 35.4}}, "ground_state": {"method": "r²SCAN+rVV10", "program": "our DFT code", "energy_above_hull_meV_per_atom": 100, "magnetic_order": "none"}, "notes_on_the_results": {"notes": ["The basins leave out 7% of the cell, where the density is under 0.001 electrons per bohr³."]}, "run_times": {"this_property": ["Our DFT code, r²SCAN+rVV10 single point with Bader charges (16 atoms, 96 k-points): 29 s on 16 vCPUs (Intel Xeon)."]}}